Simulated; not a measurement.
{"formula": "Ag2GeS3", "space_group": "Cc", "property": "relaxed structure and formation energy", "method": {"name": "r²SCAN", "program": "dft", "known_error": "On compounds other than oxides and halides in our tests, it missed measured formation enthalpies by 0.06 eV per atom and volumes by 1.6% on average. Its competing phases and elements may have used any of our builds. Put on one zero, their energies agreed within 0.13 meV per atom in nine of ten, but about one magnetic run in fifty ended in another state."}, "notes": ["DFT took every step of the relaxation. No distortion of lower symmetry was looked for, except any that an order of spins or orbitals brings, so the crystal may be unstable against one.", "The hull is built from a list of measured and predicted phases of these elements, in the same method. Most of those were relaxed by a learned potential and then loosely by DFT, which in a few left the potential's cell as it was.", "In our tests the cohesive energies of 22 transition metals missed by 0.4 eV per atom on average, and a compound carries its elements' errors in proportion.", "A label such as Ag1 counts that element's sites, in the structure's order.", "The formation energy is relative to fcc Ag, diamond Ge and orthorhombic S₈.", "r²SCAN puts Cu's and Ag's filled d levels too high, so such a compound's gap is typically 0.6 to 1.1 eV too narrow, and can close."], "caution": "Some of these results are doubtful; see the notes after them.", "structure": {"cell": {"a": 6.739, "b": 12.371, "c": 6.639, "beta": 105.44}, "sites": [["Ag", "4a", 0, 0.0971, 0], ["Ag", "4a", 0.0213, 0.2593, 0.5112], ["Ge", "4a", 0.4751, 0.0804, 0.4801], ["S", "4a", 0.1058, 0.4334, 0.3427], ["S", "4a", 0.1252, 0.2753, 0.9027], ["S", "4a", 0.1406, 0.0812, 0.3997]], "relaxed_in": "r²SCAN", "before_relaxation": {"source": "a calculated one from the Open Quantum Materials Database", "space_group": "Cc", "cell": {"a": 6.856, "b": 12.34, "c": 6.764, "beta": 106.55}, "sites": [["Ag", "4a", 0, 0.0925, 0], ["Ag", "4a", 0.0101, 0.2578, 0.51], ["Ge", "4a", 0.4747, 0.081, 0.48], ["S", "4a", 0.1049, 0.4315, 0.3451], ["S", "4a", 0.119, 0.2726, 0.8988], ["S", "4a", 0.1402, 0.083, 0.3955]]}}, "values": {"formation_energy_eV_per_atom": -0.294, "energy_above_hull_meV_per_atom": 7, "cohesive_energy_eV_per_atom": 3.37, "band_gap_eV": 0.88, "gap_is_direct": true, "least_direct_gap_eV": 0.88, "density_g_per_cm3": 4.79, "volume_Å3_per_atom": 22.23, "magnetic_order": "none", "dimensions_of_bonding": 3, "is_polar": true, "nearest_neighbours_Å": {"Ge–S": 2.17, "Ag–S": 2.51}, "neighbours": {"Ag1": "4 S at 2.51 to 2.61 Å [AgS₄ tetrahedron, angles 98 to 121°]", "Ag2": "4 S at 2.51 to 2.61 Å [AgS₄ tetrahedron, angles 99 to 119°]", "Ge": "4 S at 2.17 to 2.34 Å [GeS₄ tetrahedron, angles 103 to 117°]", "S1": "2 Ge at 2.31 and 2.34 Å and 2 Ag at 2.56 and 2.61 Å", "S2": "1 Ge at 2.18 Å and 3 Ag (2 at 2.51 and 1 at 2.61 Å)", "S3": "1 Ge at 2.17 Å and 3 Ag (1 at 2.52, 1 at 2.56 and 1 at 2.58 Å)"}, "shortest_distances_of_other_pairs_Å": {"Ag–Ag": 3.7, "Ag–Ge": 3.77, "Ge–Ge": 3.87}, "lowest_mixture_of_other_formulas": [{"formula": "Ag10Ge3S11", "space_group": "P-1", "share_of_atoms": 0.8, "formation_energy_eV_per_atom": -0.268, "structure_is_by_analogy": true}, {"formula": "GeS2", "space_group": "P2_1/c", "share_of_atoms": 0.2, "formation_energy_eV_per_atom": -0.402, "structure_is_from": "the Materials Project"}], "energy_above_that_mixture_meV_per_atom": 1, "lower_form_from_a_second_start": {"space_group": "Cc", "cell": {"a": 6.511, "b": 12.431, "c": 6.472, "beta": 94.31}, "sites": [["Ag", "4a", 0.1103, 0.1273, 0.1389], ["Ag", "4a", 0, 0.2608, 0.5], ["Ge", "4a", 0.5049, 0.075, 0.5255], ["S", "4a", 0.1532, 0.4353, 0.3567], ["S", "4a", 0.1202, 0.2756, 0.8934], ["S", "4a", 0.1695, 0.0685, 0.508]]}}, "measured": ["Measured on Ag2GeS3 (Cmc21): band gap 1.98 eV (optical absorption edge).", "Measured on Ag2GeS3 (orthorhombic, Cmc21): density 4.82 g/cm³ (experimental).", "Measured on Ag2GeS3 (orthorhombic, Cmc21): density 4.828 g/cm³ (calculated from lattice parameters, X-ray).", "Measured on Ag2GeS3 (Cmc21): formation enthalpy -198 kJ/mol (298 K, EMF).", "Measured on Ag2GeS3 (Cmc21): formation enthalpy -0.342 eV/atom (298 K, EMF).", "Measured on Ag2GeS3 (Cmc21): smallest direct gap 2.13 eV (powder, UV-vis diffuse reflectance).", "Measured on Ag2GeS3 (Cmc21): volume 22.06 Å³/atom (diffraction)."], "notes_on_the_results": {"notes": ["Through its 4 S, each Ag shares corners with 7 Ag (Ag–S–Ag 91 to 121°) and 5 Ge. Through its 4 S, Ge shares corners with 10 Ag and 2 Ge (Ge–S–Ge 113°).", "Started from a learned potential's guess instead, DFT relaxes the crystal into another form, with space group Cc and 21.77 Å³ per atom, which is 7 meV per atom lower.", "Neighbours in that form: Ag1 has 3 S (1 at 2.44, 1 at 2.50 and 1 at 2.62 Å) and 2 Ag at 3.00 and 3.09 Å [AgS₃, with angles of 91, 119 and 147°]. Ag2 has 4 S at 2.56 to 2.63 Å and 2 Ag at 3.00 and 3.09 Å [AgS₄, with angles of 87 to 127°]. Ge has 4 S at 2.18 to 2.30 Å [GeS₄ tetrahedron, angles 104 to 114°]. S1 has 2 Ge at 2.29 and 2.30 Å (109° apart) and 1 Ag at 2.59 Å. S2 has 1 Ge at 2.20 Å and 3 Ag (1 at 2.44, 1 at 2.56 and 1 at 2.61 Å). S3 has 1 Ge at 2.18 Å and 3 Ag (1 at 2.50, 1 at 2.62 and 1 at 2.63 Å). The shortest Ag–Ge distance is 3.51 Å and Ge–Ge 3.73 Å.", "The other values and the later notes are of the crystal, and not of that form.", "The crystal lies 7 meV per atom above another structure of this formula, one from our own calculations in space group Cc too but with its atoms arranged differently. That structure has a formation energy of −0.301 eV per atom and 21.8 Å³ per atom, and is listed with 12 atoms in its primitive cell. On its own mesh of k-points, that structure's gap is 1.4 eV in r²SCAN.", "Another structure of this formula, one from the Materials Project in space group Cmc2_1, lies 1 meV per atom below the crystal, which counts as a tie, and has nearly the same volume.", "The relaxed crystal is itself among the listed phases, one built by analogy with a form of Cu₂GeS₃.", "No moments survive from a start with parallel spins.", "The band gap is direct, at Γ."]}, "run_times": {"relaxation_and_ground_state": ["The learned potential PET-MAD, first guess at the structure, which DFT may not use (12 atoms): 11 s on 4 vCPUs (AMD EPYC).", "r²SCAN single point, 4 runs (12 atoms): from 21 s (36 k-points, spin-polarised) to 28 s (160 k-points) on 4 vCPUs (AMD EPYC), summing to 95 s.", "r²SCAN single point, 2 runs (12 atoms, 192 k-points): 10 to 14 s each on 16 vCPUs.", "r²SCAN relaxation, 2 runs (12 atoms, 36 k-points): 21 s (6 steps) and 28 s (7 steps) on 4 vCPUs (AMD EPYC).", "r²SCAN relaxation (12 atoms, 80 k-points, 6 steps): 13 s on 16 vCPUs (AMD EPYC).", "r²SCAN single point with band energies (12 atoms, 96 k-points, bands at 150 k-points): 25 s on 16 vCPUs (Intel Xeon).", "r²SCAN single point with band energies (12 atoms, 96 k-points, bands at 5 k-points): 24 s on 4 vCPUs (AMD EPYC).", "Together these used 28 vCPU-minutes."]}}